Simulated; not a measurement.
{"formula": "ZrO2", "space_group": "Pca2_1", "property": "point defect", "of": {"defect": "Ca on Zr's site"}, "method": {"name": "HSE06 supercell at one k-point, with the atoms relaxed from where r²SCAN left them after a search in PBEsol, and corrected for its size, with r²SCAN's changes of energy in a larger supercell of 192 atoms", "program": "VASP 6.6.1, with our DFT code for the band gap and the permittivities, and pydefect 0.10.1 for the correction", "known_error": "This sort of defect wasn't checked systematically, but donors' levels deeper than 0.1 eV were 0.3 eV from measured ones on average, and anion vacancies' 0.5 eV; it binds localised holes less deeply than our study in r²SCAN, by up to 2 eV in the widest gaps; those tests had no larger supercell and no relaxation in the hybrid. This method failed a later check on impurities of many sorts, though it would have passed without the cases in Ge. It missed 11 of 52 measured levels, and we allowed at most a fifth. With each missed one put at a band edge, it was off by 17% of the gap on average, and a guess of mid-gap by 24%. That leaves out 54 more, which it hadn't settled or hadn't been run for. Of the 33 in hosts other than Ge it missed 2, and was off by 9%, against that guess's 24%."}, "notes": ["Charges from +2 to −2 were calculated, in a supercell of 96 atoms whose images lie 10.6 Å apart. There, at one mean-value k-point, away from Γ, VASP relaxed 52 defect structures with PBEsol, and then, with r²SCAN, the best at each charge that the defect held. A relaxation stops, often at its first step in the second functional, once it is predicted to gain under 4 meV more in the first or 8 meV in the second, and that gain is counted. One that runs out of steps may have up to 50 meV left. The size correction (after Kumagai and Oba) uses a static permittivity of 22 to 28 by axis.", "Each charge's spin was chosen at a k-point that splits degenerate levels, and in PBEsol unless another came close there, so a higher one may be the true one. This Ca has no valence electron left to give once the defect's charge is −2, so at 0 the further holes are on the host's atoms. Only the nearest neighbours are listed, so longer bonds may be left out.", "The remaining notes are on the crystal's structure and ground state.", "The gap in r²SCAN is typically 20 to 30% too narrow, by our tests."], "caution": "Some of these results are doubtful; see the notes after them.", "structure": {"cell": {"a": 5.287, "b": 5.073, "c": 5.098}, "sites": [["Zr", "4a", 0.0306, 0.2336, 0], ["O", "4a", 0.1342, 0.4323, 0.3582], ["O", "4a", 0.2294, 0.9637, 0.7512]], "relaxed_in": "r²SCAN", "starting_structure": "a calculated one from the Materials Project"}, "values": {"host_band_gap_eV": 5.51, "stable_charges": null, "transition_levels": [{"charges": "+2/0", "above_valence_band_eV": null, "below_conduction_band_eV": null}, {"charges": "0/-2", "above_valence_band_eV": 1.12, "below_conduction_band_eV": 4.38}]}, "ground_state": {"method": "r²SCAN", "program": "our DFT code", "energy_above_hull_meV_per_atom": 17, "magnetic_order": "none"}, "notes_on_the_results": {"notes": ["VASP then relaxed the perfect cell and six of the defect's structures in HSE06, on the same lattice. The perfect cell's atoms moved by up to 0.02 Å, which gained 0.04 eV, and the defect's structures were given the same moves beforehand. The valence-band top is the perfect cell's highest level, moved by r²SCAN's step from its k-point to the true top. The gap of 5.51 eV is HSE06's by our DFT code on r²SCAN's structure, plus the 0.01 eV by which relaxing widened it at the cell's k-point.", "The study in r²SCAN has these doubts. At a charge of +1, but for the move of the valence-band top to HSE06's, holes are bound hardly more deeply than in the perfect crystal, if at all, and may lie on the host. So that charge isn't counted. By this method a hole also traps itself in the perfect crystal, by 0.52 eV, so no more than the rest of its depth binds it to the defect. Whether a charge more positive than 0 is stable isn't known, since that turns on an energy that this method can't give. The hybrid started only from its structures, so a level beside a charge of +1 isn't settled here either.", "With r²SCAN, VASP also relaxed the states that are stable or nearly so in a larger supercell, of 192 atoms whose images lie 14.4 Å apart, and corrected them likewise. That changed their energies by +0.05 eV at +1, −0.04 eV at 0, 0.00 eV at −1 and −0.01 eV at −2. HSE06 wasn't run in that cell, and its energies at those charges are given the same changes.", "As the Fermi level rises through the gap, the defect's charge seems to go from +2 to 0, then −2. (+2/0) isn't settled, and came out 0.35 eV above the valence-band top and 5.15 eV below the conduction-band bottom. It takes more than one electron at once (negative U), and there the charge +1 lies 0.33 eV higher. (0/−2) lies 1.12 eV above the valence-band top and 4.38 eV below the conduction-band bottom. It takes more than one electron at once (negative U), and there the charge −1 lies 0.27 eV higher.", "Counting from the valence-band top, the study from r²SCAN's energies, in HSE06's gap of 5.50 eV on r²SCAN's structure, has (+1/0) at 0.10 eV; (0/−1) at 0.98 eV; (−1/−2) at 1.02 eV. That study's energy at a charge of −1 isn't plain r²SCAN's, whose self-interaction tends to spread a carrier. The trapped hole's energy is taken from its orbital, as calculated in the same structure without that carrier. Not all of that study's levels are settled.", "At a charge of −2, it has 7 O at 2.21 to 2.43 Å, where Zr had 7 O at 2.04 to 2.29 Å. At a charge of 0, it has 7 O at 2.14 to 2.37 Å, where Zr had 7 O at 2.04 to 2.29 Å, and one O atom has moved 0.9 Å off its site, and two O have formed a bond of 1.48 Å. At a charge of +2, with two unpaired electrons and 87% of the atoms' spin on four O, it has 7 O at 2.18 to 2.40 Å, where Zr had 7 O at 2.04 to 2.29 Å, and lies 0.3 Å off the site, and one O atom has moved 1.3 Å off its site, and two O have formed a bond of 1.32 Å.", "The defect's own relaxation in HSE06 gained 0.73 eV at +2, 0.14 eV at +1, 0.03 eV at 0, 0.01 eV at −1 and 0.01 eV at −2. With self-interaction taken out, the study in r²SCAN traps a hole 1.02 eV from the valence-band top, at a charge of −1. Methods can differ by half an eV or more on such a carrier, even on one structure.", "The following capture's numbers are only for information, and aren't settled, since one of its two states isn't counted as stable. At a charge of 0 the defect can capture an electron from the conduction-band bottom, which frees 4.11 eV. The atoms then move, by 5.5 amu^½ Å in mass-weighted distance, and give 4.08 eV to phonons, so the emission peaks at 0.03 eV. Of that relaxation, 0.27 eV is the correction for the cell's size, mostly for the ions' polarisation beyond it. The motion and its forces are only those within the cell. By the forces that set off that motion, the phonons' mean energy is 48 meV, and so the Huang–Rhys factor is 85. That makes the band 1.04 eV wide at half its height in the cold, and 1.22 eV at 300 K. The two states' parabolas cross 0.00 eV up, which is the classical barrier to capture without light. Any error in HSE06's gap passes into these energies. This capture is at the level (0/−1), 1.39 eV above the valence-band top and 4.11 eV below the conduction-band bottom. That isn't among the levels above, since the state at a charge of −1 misses being stable by 0.27 eV where it comes nearest. In that state, with one unpaired electron and 73% of the atoms' spin on one O, it has 7 O at 2.24 to 2.42 Å, where Zr had 7 O at 2.04 to 2.29 Å.", "HSE06 often makes so wide a gap too narrow, by a few tenths of an eV or, in the widest, by over 2 eV, so levels may lie further from one edge or both than is given, and one just inside the true gap may be missed.", "This defect has no settled list of stable charges in HSE06 or DD-RSH-CAM, so the functionals aren't compared on those, or on whether it has donor or acceptor levels. The one level that can be compared is (0/−2): HSE06 and DD-RSH-CAM put it 20% and 28% of the way up their gaps, and differ by 8% of the gap. Levels that aren't settled in HSE06 or DD-RSH-CAM are left out of this comparison, and the functionals may differ more on those. These results aren't independent: each hybrid starts from r²SCAN's structures and spins and tries no other charge, and r²SCAN takes HSE06's band edges.", "Across a series of dopants on Zr's site in this crystal, r²SCAN, HSE06 and DD-RSH-CAM agree on the trend of the levels that all three give as values. Among 12 dopants, 24 pairs of those levels have the same charges and lie at least 5% of the gap apart in some functional, and all three put 24 of these pairs in the same order. That leaves out any level that one of them doesn't settle, on which they may agree less. On whether a dopant can turn positive, negative, both or neither anywhere in the gap, they agree for 9 of the 10 whose stable charges all three give.", "The remaining notes are on the crystal's structure and ground state.", "The crystal lies 17 meV per atom above another structure of this formula, a measured one (COD 2300296) in space group P2_1/c."]}, "run_times": {"this_property": ["Our DFT code, r²SCAN single point (12 atoms, 72 k-points): 4 s on 4 vCPUs (AMD EPYC).", "Our DFT code, HSE06 single point with band energies (12 atoms, 36 k-points, bands at 8 k-points): 55 s on 16 vCPUs (Intel Xeon).", "Our DFT code, r²SCAN single point with band energies (12 atoms, 128 k-points, bands at 4 k-points): 6 s on 4 vCPUs (AMD EPYC).", "Our DFT code, r²SCAN DFPT Γ-point phonons, permittivity and Born charges with their ground state (12 atoms, 72 k-points, further k-points of its own for the field's response): 13 s on 16 vCPUs (AMD EPYC).", "pydefect, finite-size charge corrections, 55 runs: 2 to 6 s each on 4 vCPUs, summing to 2.3 min.", "Its runs, timed or not, include those on the perfect crystal, and the semilocal search for the defect's structures."]}}